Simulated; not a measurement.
{"formula": "Mg14MnAl", "space_group": "P-6m2", "property": "electric field gradients and quadrupole couplings", "method": {"name": "r²SCAN", "program": "dft", "known_error": "In our tests on 74 crystals, none a known magnet or with a U, 83 quadrupole couplings lay typically 10% from the measured ones, but small ones can be far off, and in four salts with nearly degenerate d orbitals Fe's Mössbauer splittings were mostly 1.6 to 3 times too large."}, "notes": ["The gradients are those of the magnetic state, whose order, uneven filling of the orbitals or slight distortion can give a site a gradient or an asymmetry that the structure's symmetry forbids.", "The remaining notes are on the crystal's structure and ground state.", "r²SCAN can give a metal moments that are too large, or that the real one lacks, and can choose the wrong order."], "caution": "Some of these results are doubtful; see the notes after them.", "values": {"sites": null}, "structure": {"cell": {"a": 6.273, "c": 10.085}, "sites": [["Mg", "2g", 0, 0, 0.2492], ["Mg", "3j", 0.8327, 0.1673, 0], ["Mg", "3k", 0.834, 0.166, 0.5], ["Mg", "6n", 0.4964, 0.5036, 0.2493], ["Mn", "1c", "1/3", "2/3", 0], ["Al", "1d", "1/3", "2/3", 0.5]], "relaxed_in": "r²SCAN", "starting_structure": "a calculated one from the Alexandria database"}, "ground_state": {"method": "r²SCAN", "program": "dft", "energy_above_hull_meV_per_atom": 68, "magnetic_order": "ferromagnetic"}, "notes_on_the_results": {"notes": ["The gradients are for atoms at rest. Vzz is the tensor's principal value of largest size, in 10²¹ V/m², and η its asymmetry. C_Q is the size of eQVzz/h, for ²⁷Al, which has spin 5/2 and Q = +146.6 mb (Stone, IAEA, INDC(NDS)-0833, 2021). A site's number counts its element's sites in the structure's order. None is given as a value, since a gradient at Al didn't settle.", "The gradient at Al didn't settle, since its Vzz of about −0.12 changes by 0.10 on a coarser mesh of k-points.", "Vzz at other sites: Mg1 −0.01, Mg2 −0.44, Mg3 +0.15, Mg4 −0.23, Mn −0.35.", "At another element's site that isn't called unsure, a coarser mesh of k-points may change the gradient by up to a quarter, or by 0.04 × 10²¹ V/m² where it is small."]}, "run_times": {"this_property": ["r²SCAN single point with electric field gradients, 2 runs (16 atoms, spin-polarised): 15 s (320 k-points) and 68 s (700 k-points) on 16 vCPUs."]}}